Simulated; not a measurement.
{"material": "monolayer ZrSe₃ on Ag(111)", "family": "contacts to monolayer semiconductors", "design": {"channel": "ZrSe3", "contact": "Ag", "face": null}, "system": "monolayer ZrSe₃ on Ag(111)", "channel": "ZrSe₃", "contact": "Ag", "contact_structure": "fcc", "contact_face": "(111)", "method": "One unstrained sheet on a slab of the contact, relaxed in r²SCAN+rVV10 by our DFT code, with 0.1 eV of Gaussian smearing, from a structure that the learned potential PET-MAD had chosen and relaxed. The free sheet's HSE06 band edges, with spin–orbit shifts from r²SCAN in VASP, are placed by the electrostatic potential at the sheet's innermost atoms. The values are the cells' weighted mean.", "check_against_measurements": {"summary": "Against published spectra of 18 monolayers on clean conductors (such as those of Bruix et al.), hole barriers were 0.20 eV off (root mean square, and 0.64 at worst), and the change from one channel to another 0.13 eV off, while three monolayer transistors' electron barriers (Xing et al. and Liu et al.) were 0.16 to 0.63 eV under the calculated ones. The change from one contact to another is much less sure: in those spectra it was 0.23 eV off, no better than predicting no change (0.20), and in devices, mostly of thicker flakes that were calculated as one sheet, it was 0.34 eV off against 0.42, a gain that rests on one laboratory's series, with only 5 of 14 large calculated changes measured at half their size or more. One more measured contact gave no result, as its relaxation didn't settle. A later comparison, with one spectrum each of MoSSe, WSSe, PtTe₂, phosphorene, arsenene and PbI₂ (such as that of Sakano et al.), was worse: their hole barriers were 0.38 eV off (0.73 for phosphorene), and a change of channel 0.41 eV, against 0.73 for predicting none. Beyond those, only the dichalcogenides of Mo and W, PtSe₂, InSe and GaSe were compared. The other properties, the metallic compounds and most of the other contacts weren't.", "properties": {"electron barrier": {"bar": "missed, with an error of 0.23 eV in a change of contact in spectra, against 0.20 for predicting no change, though it met the bar in devices and, over all the spectra, for a change of channel", "least_change_taken_as_resolved": "0.45 eV"}, "hole barrier": {"bar": "missed, with an error of 0.23 eV in a change of contact in spectra, against 0.20 for predicting no change, though it met the bar in devices and, over all the spectra, for a change of channel", "least_change_taken_as_resolved": "0.45 eV"}}, "failed": {"a barrier's change between two contacts, against spectra": "an error in a change of 0.23 eV, against a bar of 0.40 and 0.20 for predicting no change, though it beat that against devices"}}, "limits": "This is an ideal, clean and static contact to an undoped sheet, unlike a metal that is evaporated straight onto one. The free sheet's edges are moved rigidly, which leaves out the contact's screening of the gap and the mixing of their states. Barriers read from transistors can be far lower. Only pure Fe, Co and Ni have spin, and no charge density wave is looked for, though a contact's free top layer can relax into one. The sheet can shift one thin slab's work function by up to about 0.3 eV.", "caution": "Some of these results are doubtful; see the notes after them.", "definitions": "The electron barrier is the sheet's conduction edge less the Fermi level, and the hole barrier the Fermi level less its valence edge. The spacing is between the two facing planes of atoms. The work of separation parts the two without letting either relax.", "free_sheet": {"structure": "ZrSe₃ type", "lattice_A": [3.761, 5.448], "ionisation_energy_eV": 5.752, "electron_affinity_eV": 4.528}, "values": {"electron_barrier_eV": 0.32, "hole_barrier_eV": 0.904, "work_function_of_slab_underside_eV": 4.503, "vacuum_level_change_on_adding_sheet_eV": 0.422, "rigid_work_of_separation_J_per_m2": 1.202, "spacing_between_outer_planes_A": 2.606}, "cells": [{"contact_thickness": "4 planes", "contact_strains": [0.0002, -0.0034], "area_A2": 143.44, "weight": 0.5, "values": {"electron_barrier_eV": 0.321, "hole_barrier_eV": 0.903, "work_function_of_slab_underside_eV": 4.518, "vacuum_level_change_on_adding_sheet_eV": 0.403, "rigid_work_of_separation_J_per_m2": 1.187, "spacing_between_outer_planes_A": 2.61}, "largest_force_eV_per_A": 0.039, "structure_from_learned_potential": {"cell_A": [[3.761, 10.897, 0.0], [-11.283, 5.448, 0.0], [0.0, 0.0, 29.902]], "symbols": ["Zr", "Zr", "Se", "Se", "Se", "Se", "Se", "Se", "Zr", "Zr", "Se", "Se", "Se", "Se", "Se", "Se", "Zr", "Zr", "Se", "Se", "Se", "Se", "Se", "Se", "Zr", "Zr", "Se", "Se", "Se", "Se", "Se", "Se", "Zr", "Zr", "Se", "Se", "Se", "Se", "Se", "Se", "Zr", "Zr", "Se", "Se", "Se", "Se", "Se", "Se", "Zr", "Zr", "Se", "Se", "Se", "Se", "Se", "Se", "Ag", "Ag", "Ag", "Ag", "Ag", "Ag", "Ag", "Ag", "Ag", "Ag", "Ag", "Ag", "Ag", "Ag", "Ag", "Ag", "Ag", "Ag", "Ag", "Ag", "Ag", "Ag", "Ag", "Ag", "Ag", "Ag", "Ag", "Ag", "Ag", "Ag", "Ag", "Ag", "Ag", "Ag", "Ag", "Ag", "Ag", "Ag", "Ag", "Ag", "Ag", "Ag", "Ag", "Ag", "Ag", "Ag", "Ag", "Ag", "Ag", "Ag", "Ag", "Ag", "Ag", "Ag", "Ag", "Ag", "Ag", "Ag", "Ag", "Ag", "Ag", "Ag", "Ag", "Ag", "Ag", "Ag", "Ag", "Ag", "Ag", "Ag", "Ag", "Ag", "Ag", "Ag", "Ag", "Ag", "Ag", "Ag", "Ag", "Ag"], "positions_A": [[-8.163, 13.864, 21.257], [-6.286, 16.587, 18.234], [-8.162, 15.26, 16.682], [-6.29, 15.036, 22.895], [-8.179, 18.007, 16.678], [-6.281, 18.126, 22.885], [-8.16, 16.596, 20.219], [-6.284, 19.313, 19.283], [-8.161, 19.311, 21.27], [-6.281, 22.047, 18.25], [-8.173, 20.702, 16.73], [-6.281, 20.481, 22.9], [-8.152, 23.412, 16.71], [-6.282, 23.577, 22.878], [-8.158, 22.04, 20.233], [-6.28, 24.77, 19.276], [-4.408, 13.861, 21.268], [-2.525, 16.562, 18.239], [-4.393, 15.168, 16.668], [-2.528, 15.033, 22.902], [-4.411, 17.921, 16.7], [-2.525, 18.125, 22.883], [-4.408, 16.576, 20.218], [-2.529, 19.3, 19.281], [-4.405, 19.306, 21.262], [-2.524, 22.024, 18.249], [-4.411, 20.677, 16.676], [-2.526, 20.479, 22.894], [-4.388, 23.386, 16.688], [-2.528, 23.578, 22.883], [-4.402, 22.033, 20.227], [-2.522, 24.76, 19.277], [-0.64, 8.414, 21.263], [1.24, 11.159, 18.242], [-0.644, 9.795, 16.669], [1.241, 9.586, 22.894], [-0.656, 12.518, 16.753], [1.24, 12.681, 22.889], [-0.633, 11.137, 20.232], [1.241, 13.869, 19.3], [-0.643, 13.861, 21.274], [1.235, 16.597, 18.261], [-0.618, 15.192, 16.732], [1.238, 15.035, 22.902], [-0.651, 17.923, 16.675], [1.237, 18.128, 22.88], [-0.65, 16.584, 20.23], [1.238, 19.309, 19.284], [-0.646, 19.308, 21.263], [1.24, 22.021, 18.265], [-0.655, 20.651, 16.73], [1.237, 20.481, 22.893], [-0.621, 23.357, 16.715], [1.236, 23.575, 22.888], [-0.648, 22.03, 20.234], [1.234, 24.754, 19.296], [-5.637, 14.207, 14.11], [-6.582, 11.481, 14.122], [-3.758, 12.028, 14.098], [-0.946, 12.532, 14.088], [-7.512, 8.746, 14.107], [-4.7, 9.314, 14.086], [-1.886, 9.809, 14.118], [0.919, 10.312, 14.137], [-8.458, 6.033, 14.121], [-5.627, 6.585, 14.12], [-2.819, 7.09, 14.143], [-0.006, 7.58, 14.091], [2.804, 8.152, 14.103], [-6.575, 3.859, 14.136], [-3.761, 4.358, 14.093], [-0.949, 4.868, 14.098], [1.88, 5.42, 14.13], [-1.896, 2.145, 14.122], [0.924, 2.698, 14.111], [-0.018, -0.026, 14.127], [-9.716, 4.903, 11.768], [-6.895, 13.076, 11.768], [-4.074, 13.621, 11.768], [-5.015, 3.269, 11.768], [-7.836, 10.352, 11.768], [-5.015, 10.896, 11.768], [-2.194, 11.441, 11.768], [0.627, 11.986, 11.768], [-8.776, 7.628, 11.768], [-5.955, 8.172, 11.768], [-3.134, 8.717, 11.768], [-0.313, 9.262, 11.768], [2.507, 9.807, 11.768], [-6.895, 5.448, 11.768], [-4.074, 5.993, 11.768], [-1.254, 6.538, 11.768], [1.567, 7.083, 11.768], [-2.194, 3.814, 11.768], [0.627, 4.359, 11.768], [-0.313, 1.634, 11.768], [-10.03, 6.538, 9.39], [-7.209, 14.71, 9.39], [-8.149, 4.359, 9.39], [-5.328, 4.903, 9.39], [-8.149, 11.986, 9.39], [-5.328, 12.531, 9.39], [-2.507, 13.076, 9.39], [-3.448, 2.724, 9.39], [-9.089, 9.262, 9.39], [-6.268, 9.807, 9.39], [-3.448, 10.352, 9.39], [-0.627, 10.896, 9.39], [2.194, 11.441, 9.39], [-7.209, 7.083, 9.39], [-4.388, 7.628, 9.39], [-1.567, 8.172, 9.39], [1.254, 8.717, 9.39], [-2.507, 5.448, 9.39], [0.313, 5.993, 9.39], [-0.627, 3.269, 9.39], [0.94, 2.724, 7.0], [3.761, 10.896, 7.0], [-8.462, 5.993, 7.0], [-5.642, 6.538, 7.0], [2.821, 8.172, 7.0], [-5.642, 14.166, 7.0], [-6.582, 3.814, 7.0], [-3.761, 4.359, 7.0], [1.88, 5.448, 7.0], [-6.582, 11.441, 7.0], [-3.761, 11.986, 7.0], [-0.94, 12.531, 7.0], [-1.88, 2.179, 7.0], [-7.522, 8.717, 7.0], [-4.701, 9.262, 7.0], [-1.88, 9.807, 7.0], [0.94, 10.352, 7.0], [-2.821, 7.083, 7.0], [0.0, 7.628, 7.0], [-0.94, 4.903, 7.0]]}, "structure_after_dft": {"cell_A": [[3.761, 10.897, 0.0], [-11.283, 5.448, 0.0], [0.0, 0.0, 29.902]], "symbols": ["Zr", "Zr", "Se", "Se", "Se", "Se", "Se", "Se", "Zr", "Zr", "Se", "Se", "Se", "Se", "Se", "Se", "Zr", "Zr", "Se", "Se", "Se", "Se", "Se", "Se", "Zr", "Zr", "Se", "Se", "Se", "Se", "Se", "Se", "Zr", "Zr", "Se", "Se", "Se", "Se", "Se", "Se", "Zr", "Zr", "Se", "Se", "Se", "Se", "Se", "Se", "Zr", "Zr", "Se", "Se", "Se", "Se", "Se", "Se", "Ag", "Ag", "Ag", "Ag", "Ag", "Ag", "Ag", "Ag", "Ag", "Ag", "Ag", "Ag", "Ag", "Ag", "Ag", "Ag", "Ag", "Ag", "Ag", "Ag", "Ag", "Ag", "Ag", "Ag", "Ag", "Ag", "Ag", "Ag", "Ag", "Ag", "Ag", "Ag", "Ag", "Ag", "Ag", "Ag", "Ag", "Ag", "Ag", "Ag", "Ag", "Ag", "Ag", "Ag", "Ag", "Ag", "Ag", "Ag", "Ag", "Ag", "Ag", "Ag", "Ag", "Ag", "Ag", "Ag", "Ag", "Ag", "Ag", "Ag", "Ag", "Ag", "Ag", "Ag", "Ag", "Ag", "Ag", "Ag", "Ag", "Ag", "Ag", "Ag", "Ag", "Ag", "Ag", "Ag", "Ag", "Ag", "Ag", "Ag"], "positions_A": [[-8.162, 13.862, 21.217], [-6.283, 16.584, 18.217], [-8.17, 15.263, 16.687], [-6.287, 15.037, 22.849], [-8.178, 17.995, 16.674], [-6.281, 18.128, 22.851], [-8.156, 16.594, 20.217], [-6.283, 19.309, 19.252], [-8.16, 19.31, 21.23], [-6.286, 22.04, 18.234], [-8.164, 20.685, 16.72], [-6.279, 20.484, 22.854], [-8.15, 23.42, 16.707], [-6.278, 23.581, 22.845], [-8.159, 22.037, 20.23], [-6.279, 24.766, 19.249], [-4.406, 13.857, 21.228], [-2.525, 16.565, 18.23], [-4.394, 15.172, 16.668], [-2.527, 15.036, 22.854], [-4.404, 17.917, 16.701], [-2.524, 18.124, 22.849], [-4.41, 16.572, 20.217], [-2.528, 19.296, 19.254], [-4.404, 19.302, 21.222], [-2.519, 22.024, 18.234], [-4.406, 20.696, 16.677], [-2.525, 20.48, 22.85], [-4.391, 23.358, 16.68], [-2.527, 23.578, 22.849], [-4.403, 22.03, 20.222], [-2.521, 24.755, 19.247], [-0.638, 8.412, 21.225], [1.242, 11.152, 18.231], [-0.646, 9.8, 16.679], [1.242, 9.591, 22.848], [-0.655, 12.488, 16.735], [1.242, 12.682, 22.854], [-0.637, 11.134, 20.228], [1.241, 13.865, 19.266], [-0.642, 13.859, 21.232], [1.241, 16.593, 18.241], [-0.621, 15.229, 16.722], [1.239, 15.037, 22.857], [-0.646, 17.916, 16.68], [1.241, 18.129, 22.848], [-0.646, 16.583, 20.226], [1.239, 19.306, 19.258], [-0.644, 19.304, 21.226], [1.236, 22.023, 18.245], [-0.655, 20.651, 16.726], [1.238, 20.483, 22.849], [-0.635, 23.376, 16.707], [1.238, 23.577, 22.855], [-0.647, 22.028, 20.232], [1.237, 24.752, 19.264], [-5.646, 14.197, 14.079], [-6.575, 11.479, 14.098], [-3.753, 12.032, 14.085], [-0.944, 12.532, 14.066], [-7.507, 8.75, 14.079], [-4.696, 9.308, 14.069], [-1.886, 9.798, 14.095], [0.925, 10.314, 14.102], [-8.456, 6.029, 14.106], [-5.632, 6.578, 14.099], [-2.821, 7.088, 14.102], [-0.005, 7.586, 14.075], [2.809, 8.155, 14.077], [-6.576, 3.85, 14.095], [-3.762, 4.356, 14.076], [-0.949, 4.864, 14.079], [1.873, 5.423, 14.104], [-1.895, 2.145, 14.091], [0.936, 2.707, 14.073], [-0.009, -0.018, 14.11], [-9.716, 4.903, 11.759], [-6.895, 13.076, 11.759], [-4.074, 13.621, 11.759], [-5.015, 3.269, 11.759], [-7.836, 10.352, 11.759], [-5.015, 10.896, 11.759], [-2.194, 11.441, 11.759], [0.627, 11.986, 11.759], [-8.776, 7.628, 11.759], [-5.955, 8.172, 11.759], [-3.134, 8.717, 11.759], [-0.313, 9.262, 11.759], [2.507, 9.807, 11.759], [-6.895, 5.448, 11.759], [-4.074, 5.993, 11.759], [-1.254, 6.538, 11.759], [1.567, 7.083, 11.759], [-2.194, 3.814, 11.759], [0.627, 4.359, 11.759], [-0.313, 1.634, 11.759], [-10.03, 6.538, 9.416], [-7.209, 14.71, 9.416], [-8.149, 4.359, 9.416], [-5.328, 4.903, 9.416], [-8.149, 11.986, 9.416], [-5.328, 12.531, 9.416], [-2.507, 13.076, 9.416], [-3.448, 2.724, 9.416], [-9.089, 9.262, 9.416], [-6.268, 9.807, 9.416], [-3.448, 10.352, 9.416], [-0.627, 10.896, 9.416], [2.194, 11.441, 9.416], [-7.209, 7.083, 9.416], [-4.388, 7.628, 9.416], [-1.567, 8.172, 9.416], [1.254, 8.717, 9.416], [-2.507, 5.448, 9.416], [0.313, 5.993, 9.416], [-0.627, 3.269, 9.416], [0.94, 2.724, 7.065], [3.761, 10.896, 7.065], [-8.462, 5.993, 7.065], [-5.642, 6.538, 7.065], [2.821, 8.172, 7.065], [-5.642, 14.166, 7.065], [-6.582, 3.814, 7.065], [-3.761, 4.359, 7.065], [1.88, 5.448, 7.065], [-6.582, 11.441, 7.065], [-3.761, 11.986, 7.065], [-0.94, 12.531, 7.065], [-1.88, 2.179, 7.065], [-7.522, 8.717, 7.065], [-4.701, 9.262, 7.065], [-1.88, 9.807, 7.065], [0.94, 10.352, 7.065], [-2.821, 7.083, 7.065], [0.0, 7.628, 7.065], [-0.94, 4.903, 7.065]]}}, {"contact_thickness": "5 planes", "contact_strains": [0.0002, -0.0034], "area_A2": 143.44, "weight": 0.5, "values": {"electron_barrier_eV": 0.318, "hole_barrier_eV": 0.906, "work_function_of_slab_underside_eV": 4.488, "vacuum_level_change_on_adding_sheet_eV": 0.441, "rigid_work_of_separation_J_per_m2": 1.217, "spacing_between_outer_planes_A": 2.603}, "largest_force_eV_per_A": 0.035, "structure_from_learned_potential": {"cell_A": [[3.761, 10.897, 0.0], [-11.283, 5.448, 0.0], [0.0, 0.0, 32.296]], "symbols": ["Zr", "Zr", "Se", "Se", "Se", "Se", "Se", "Se", "Zr", "Zr", "Se", "Se", "Se", "Se", "Se", "Se", "Zr", "Zr", "Se", "Se", "Se", "Se", "Se", "Se", "Zr", "Zr", "Se", "Se", "Se", "Se", "Se", "Se", "Zr", "Zr", "Se", "Se", "Se", "Se", "Se", "Se", "Zr", "Zr", "Se", "Se", "Se", "Se", "Se", "Se", "Zr", "Zr", "Se", "Se", "Se", "Se", "Se", "Se", "Ag", "Ag", "Ag", "Ag", "Ag", "Ag", "Ag", "Ag", "Ag", "Ag", "Ag", "Ag", "Ag", "Ag", "Ag", "Ag", "Ag", "Ag", "Ag", "Ag", "Ag", "Ag", "Ag", "Ag", "Ag", "Ag", "Ag", "Ag", "Ag", "Ag", "Ag", "Ag", "Ag", "Ag", "Ag", "Ag", "Ag", "Ag", "Ag", "Ag", "Ag", "Ag", "Ag", "Ag", "Ag", "Ag", "Ag", "Ag", "Ag", "Ag", "Ag", "Ag", "Ag", "Ag", "Ag", "Ag", "Ag", "Ag", "Ag", "Ag", "Ag", "Ag", "Ag", "Ag", "Ag", "Ag", "Ag", "Ag", "Ag", "Ag", "Ag", "Ag", "Ag", "Ag", "Ag", "Ag", "Ag", "Ag", "Ag", "Ag", "Ag", "Ag", "Ag", "Ag", "Ag", "Ag", "Ag", "Ag", "Ag", "Ag", "Ag", "Ag", "Ag", "Ag", "Ag", "Ag", "Ag", "Ag", "Ag", "Ag"], "positions_A": [[-8.162, 13.865, 23.647], [-6.285, 16.588, 20.622], [-8.162, 15.263, 19.071], [-6.29, 15.036, 25.286], [-8.178, 18.013, 19.07], [-6.279, 18.124, 25.276], [-8.156, 16.598, 22.61], [-6.283, 19.314, 21.674], [-8.159, 19.312, 23.663], [-6.279, 22.049, 20.643], [-8.172, 20.706, 19.122], [-6.278, 20.479, 25.294], [-8.151, 23.413, 19.103], [-6.279, 23.578, 25.267], [-8.156, 22.041, 22.627], [-6.279, 24.773, 21.667], [-4.408, 13.86, 23.66], [-2.525, 16.559, 20.63], [-4.392, 15.163, 19.059], [-2.528, 15.032, 25.295], [-4.409, 17.92, 19.09], [-2.524, 18.123, 25.272], [-4.408, 16.576, 22.609], [-2.528, 19.298, 21.672], [-4.404, 19.305, 23.652], [-2.523, 22.023, 20.642], [-4.409, 20.677, 19.068], [-2.526, 20.477, 25.286], [-4.385, 23.385, 19.079], [-2.528, 23.578, 25.274], [-4.4, 22.033, 22.62], [-2.52, 24.76, 21.668], [-0.638, 8.414, 23.655], [1.243, 11.162, 20.633], [-0.643, 9.798, 19.06], [1.243, 9.586, 25.285], [-0.656, 12.52, 19.146], [1.243, 12.68, 25.281], [-0.63, 11.138, 22.626], [1.243, 13.871, 21.694], [-0.642, 13.861, 23.668], [1.236, 16.597, 20.656], [-0.615, 15.191, 19.124], [1.24, 15.035, 25.296], [-0.65, 17.921, 19.068], [1.238, 18.127, 25.27], [-0.651, 16.583, 22.623], [1.239, 19.309, 21.677], [-0.646, 19.307, 23.655], [1.242, 22.021, 20.66], [-0.652, 20.651, 19.124], [1.239, 20.48, 25.284], [-0.618, 23.353, 19.107], [1.235, 23.574, 25.28], [-0.648, 22.029, 22.629], [1.235, 24.753, 21.69], [-5.636, 14.211, 16.502], [-6.58, 11.484, 16.514], [-3.756, 12.032, 16.49], [-0.946, 12.532, 16.481], [-7.51, 8.748, 16.499], [-4.698, 9.317, 16.48], [-1.886, 9.809, 16.51], [0.918, 10.308, 16.531], [-8.456, 6.036, 16.513], [-5.624, 6.588, 16.512], [-2.817, 7.09, 16.536], [-0.006, 7.576, 16.484], [2.804, 8.15, 16.496], [-6.573, 3.862, 16.528], [-3.76, 4.358, 16.486], [-0.95, 4.864, 16.49], [1.88, 5.417, 16.521], [-1.898, 2.141, 16.514], [0.923, 2.695, 16.504], [-0.018, -0.027, 16.519], [-9.716, 4.903, 14.158], [-6.895, 13.076, 14.158], [-4.074, 13.621, 14.158], [-5.015, 3.269, 14.158], [-7.836, 10.352, 14.158], [-5.015, 10.896, 14.158], [-2.194, 11.441, 14.158], [0.627, 11.986, 14.158], [-8.776, 7.628, 14.158], [-5.955, 8.172, 14.158], [-3.134, 8.717, 14.158], [-0.313, 9.262, 14.158], [2.507, 9.807, 14.158], [-6.895, 5.448, 14.158], [-4.074, 5.993, 14.158], [-1.254, 6.538, 14.158], [1.567, 7.083, 14.158], [-2.194, 3.814, 14.158], [0.627, 4.359, 14.158], [-0.313, 1.634, 14.158], [-10.03, 6.538, 11.777], [-7.209, 14.71, 11.777], [-8.149, 4.359, 11.777], [-5.328, 4.903, 11.777], [-8.149, 11.986, 11.777], [-5.328, 12.531, 11.777], [-2.507, 13.076, 11.777], [-3.448, 2.724, 11.777], [-9.089, 9.262, 11.777], [-6.268, 9.807, 11.777], [-3.448, 10.352, 11.777], [-0.627, 10.896, 11.777], [2.194, 11.441, 11.777], [-7.209, 7.083, 11.777], [-4.388, 7.628, 11.777], [-1.567, 8.172, 11.777], [1.254, 8.717, 11.777], [-2.507, 5.448, 11.777], [0.313, 5.993, 11.777], [-0.627, 3.269, 11.777], [0.94, 2.724, 9.391], [3.761, 10.896, 9.391], [-8.462, 5.993, 9.391], [-5.642, 6.538, 9.391], [2.821, 8.172, 9.391], [-5.642, 14.166, 9.391], [-6.582, 3.814, 9.391], [-3.761, 4.359, 9.391], [1.88, 5.448, 9.391], [-6.582, 11.441, 9.391], [-3.761, 11.986, 9.391], [-0.94, 12.531, 9.391], [-1.88, 2.179, 9.391], [-7.522, 8.717, 9.391], [-4.701, 9.262, 9.391], [-1.88, 9.807, 9.391], [0.94, 10.352, 9.391], [-2.821, 7.083, 9.391], [0.0, 7.628, 9.391], [-0.94, 4.903, 9.391], [0.627, 4.359, 7.0], [-0.313, 1.634, 7.0], [-8.776, 7.628, 7.0], [-5.955, 8.172, 7.0], [2.507, 9.807, 7.0], [-9.716, 4.903, 7.0], [-6.895, 5.448, 7.0], [-4.074, 5.993, 7.0], [1.567, 7.083, 7.0], [-6.895, 13.076, 7.0], [-4.074, 13.621, 7.0], [-5.015, 3.269, 7.0], [-2.194, 3.814, 7.0], [-7.836, 10.352, 7.0], [-5.015, 10.896, 7.0], [-2.194, 11.441, 7.0], [0.627, 11.986, 7.0], [-3.134, 8.717, 7.0], [-0.313, 9.262, 7.0], [-1.254, 6.538, 7.0]]}, "structure_after_dft": {"cell_A": [[3.761, 10.897, 0.0], [-11.283, 5.448, 0.0], [0.0, 0.0, 32.296]], "symbols": ["Zr", "Zr", "Se", "Se", "Se", "Se", "Se", "Se", "Zr", "Zr", "Se", "Se", "Se", "Se", "Se", "Se", "Zr", "Zr", "Se", "Se", "Se", "Se", "Se", "Se", "Zr", "Zr", "Se", "Se", "Se", "Se", "Se", "Se", "Zr", "Zr", "Se", "Se", "Se", "Se", "Se", "Se", "Zr", "Zr", "Se", "Se", "Se", "Se", "Se", "Se", "Zr", "Zr", "Se", "Se", "Se", "Se", "Se", "Se", "Ag", "Ag", "Ag", "Ag", "Ag", "Ag", "Ag", "Ag", "Ag", "Ag", "Ag", "Ag", "Ag", "Ag", "Ag", "Ag", "Ag", "Ag", "Ag", "Ag", "Ag", "Ag", "Ag", "Ag", "Ag", "Ag", "Ag", "Ag", "Ag", "Ag", "Ag", "Ag", "Ag", "Ag", "Ag", "Ag", "Ag", "Ag", "Ag", "Ag", "Ag", "Ag", "Ag", "Ag", "Ag", "Ag", "Ag", "Ag", "Ag", "Ag", "Ag", "Ag", "Ag", "Ag", "Ag", "Ag", "Ag", "Ag", "Ag", "Ag", "Ag", "Ag", "Ag", "Ag", "Ag", "Ag", "Ag", "Ag", "Ag", "Ag", "Ag", "Ag", "Ag", "Ag", "Ag", "Ag", "Ag", "Ag", "Ag", "Ag", "Ag", "Ag", "Ag", "Ag", "Ag", "Ag", "Ag", "Ag", "Ag", "Ag", "Ag", "Ag", "Ag", "Ag", "Ag", "Ag", "Ag", "Ag", "Ag", "Ag"], "positions_A": [[-8.161, 13.865, 23.585], [-6.283, 16.583, 20.59], [-8.167, 15.248, 19.061], [-6.286, 15.04, 25.216], [-8.176, 17.979, 19.047], [-6.279, 18.129, 25.217], [-8.157, 16.593, 22.586], [-6.284, 19.309, 21.621], [-8.159, 19.312, 23.599], [-6.281, 22.039, 20.596], [-8.162, 20.688, 19.091], [-6.277, 20.488, 25.22], [-8.15, 23.415, 19.08], [-6.277, 23.58, 25.21], [-8.155, 22.037, 22.595], [-6.28, 24.766, 21.619], [-4.405, 13.859, 23.598], [-2.519, 16.57, 20.598], [-4.394, 15.192, 19.04], [-2.524, 15.038, 25.223], [-4.404, 17.926, 19.072], [-2.523, 18.127, 25.216], [-4.406, 16.576, 22.585], [-2.526, 19.298, 21.622], [-4.403, 19.304, 23.59], [-2.522, 22.024, 20.595], [-4.406, 20.674, 19.049], [-2.524, 20.485, 25.215], [-4.39, 23.383, 19.054], [-2.527, 23.578, 25.214], [-4.401, 22.031, 22.586], [-2.518, 24.756, 21.617], [-0.637, 8.415, 23.595], [1.239, 11.148, 20.599], [-0.646, 9.793, 19.053], [1.244, 9.594, 25.216], [-0.654, 12.498, 19.11], [1.243, 12.683, 25.221], [-0.637, 11.136, 22.597], [1.244, 13.864, 21.635], [-0.64, 13.861, 23.601], [1.242, 16.592, 20.61], [-0.62, 15.218, 19.099], [1.241, 15.04, 25.224], [-0.642, 17.929, 19.053], [1.243, 18.13, 25.215], [-0.643, 16.584, 22.595], [1.24, 19.307, 21.628], [-0.643, 19.306, 23.594], [1.237, 22.024, 20.614], [-0.652, 20.651, 19.096], [1.238, 20.487, 25.217], [-0.634, 23.373, 19.079], [1.238, 23.577, 25.221], [-0.648, 22.03, 22.596], [1.237, 24.754, 21.633], [-5.644, 14.194, 16.454], [-6.577, 11.476, 16.487], [-3.754, 12.027, 16.465], [-0.944, 12.528, 16.446], [-7.506, 8.746, 16.451], [-4.694, 9.306, 16.444], [-1.885, 9.796, 16.476], [0.923, 10.311, 16.484], [-8.455, 6.024, 16.486], [-5.63, 6.575, 16.482], [-2.822, 7.084, 16.48], [-0.007, 7.581, 16.452], [2.807, 8.151, 16.448], [-6.574, 3.847, 16.473], [-3.762, 4.353, 16.456], [-0.949, 4.861, 16.458], [1.876, 5.419, 16.495], [-1.896, 2.142, 16.472], [0.936, 2.704, 16.447], [-0.013, -0.02, 16.493], [-9.716, 4.903, 14.137], [-6.895, 13.076, 14.137], [-4.074, 13.621, 14.137], [-5.015, 3.269, 14.137], [-7.836, 10.352, 14.137], [-5.015, 10.896, 14.137], [-2.194, 11.441, 14.137], [0.627, 11.986, 14.137], [-8.776, 7.628, 14.137], [-5.955, 8.172, 14.137], [-3.134, 8.717, 14.137], [-0.313, 9.262, 14.137], [2.507, 9.807, 14.137], [-6.895, 5.448, 14.137], [-4.074, 5.993, 14.137], [-1.254, 6.538, 14.137], [1.567, 7.083, 14.137], [-2.194, 3.814, 14.137], [0.627, 4.359, 14.137], [-0.313, 1.634, 14.137], [-10.03, 6.538, 11.792], [-7.209, 14.71, 11.792], [-8.149, 4.359, 11.792], [-5.328, 4.903, 11.792], [-8.149, 11.986, 11.792], [-5.328, 12.531, 11.792], [-2.507, 13.076, 11.792], [-3.448, 2.724, 11.792], [-9.089, 9.262, 11.792], [-6.268, 9.807, 11.792], [-3.448, 10.352, 11.792], [-0.627, 10.896, 11.792], [2.194, 11.441, 11.792], [-7.209, 7.083, 11.792], [-4.388, 7.628, 11.792], [-1.567, 8.172, 11.792], [1.254, 8.717, 11.792], [-2.507, 5.448, 11.792], [0.313, 5.993, 11.792], [-0.627, 3.269, 11.792], [0.94, 2.724, 9.454], [3.761, 10.896, 9.454], [-8.462, 5.993, 9.454], [-5.642, 6.538, 9.454], [2.821, 8.172, 9.454], [-5.642, 14.166, 9.454], [-6.582, 3.814, 9.454], [-3.761, 4.359, 9.454], [1.88, 5.448, 9.454], [-6.582, 11.441, 9.454], [-3.761, 11.986, 9.454], [-0.94, 12.531, 9.454], [-1.88, 2.179, 9.454], [-7.522, 8.717, 9.454], [-4.701, 9.262, 9.454], [-1.88, 9.807, 9.454], [0.94, 10.352, 9.454], [-2.821, 7.083, 9.454], [0.0, 7.628, 9.454], [-0.94, 4.903, 9.454], [0.627, 4.359, 7.103], [-0.313, 1.634, 7.103], [-8.776, 7.628, 7.103], [-5.955, 8.172, 7.103], [2.507, 9.807, 7.103], [-9.716, 4.903, 7.103], [-6.895, 5.448, 7.103], [-4.074, 5.993, 7.103], [1.567, 7.083, 7.103], [-6.895, 13.076, 7.103], [-4.074, 13.621, 7.103], [-5.015, 3.269, 7.103], [-2.194, 3.814, 7.103], [-7.836, 10.352, 7.103], [-5.015, 10.896, 7.103], [-2.194, 11.441, 7.103], [0.627, 11.986, 7.103], [-3.134, 8.717, 7.103], [-0.313, 9.262, 7.103], [-1.254, 6.538, 7.103]]}}], "notes_on_the_results": {"notes": ["in the slab's own method the sheet's conduction edge lies at +0.06 eV from the Fermi level, so with 0.1 eV of smearing electrons enter that band and hold the Fermi level there; the electron barrier uses HSE06's edge with its spin–orbit shift, which lies at +0.26 eV from that one", "a bond in the sheet has changed by over 10%, so the barriers only say where the free sheet's edges would lie"]}, "run_times": ["starting structure from the learned potential PET-MAD, 2 runs (136 to 156 atoms): 47 to 58 s each on 16 vCPUs (AMD EPYC).", "r²SCAN+rVV10 relaxation in our DFT code, 2 runs (136 to 156 atoms): 568 to 835 s each on 60 vCPUs (AMD EPYC).", "r²SCAN+rVV10 single point in our DFT code, 2 runs (136 to 156 atoms): 337 to 424 s each on 60 vCPUs (AMD EPYC).", "r²SCAN+rVV10 single points on the whole and its two parts in our DFT code, 2 runs (136 to 156 atoms): 316 to 1,109 s each on 60 vCPUs (AMD EPYC, Intel Xeon)."]}